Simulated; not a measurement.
{"formula": "Sr21Co14O43", "space_group": "P-1", "property": "orbital make-up of the electronic states", "method": {"name": "r²SCAN+U (U = 2.3 eV on Co), with Löwdin's projections of the states", "program": "our DFT code", "known_error": "In our tests on eleven compounds of Cr to Ni, VASP's U, which acts on other orbitals than our DFT code's, gave the d states 1 to 9 points more of the valence edge, in one made the lowest empty state another band's, and moved the d states' centre up by up to 0.4 eV and the anion's p down by up to 0.6 in the five where those were compared, while another choice of orbitals often changes a share by 10 to 60% of itself."}, "notes": ["Our DFT code projects the states on free atoms' orbitals, made orthogonal by Löwdin's method, and our own script averages over energy, so counts and shares are approximate.", "A shell's centre is the mean energy of the middle 80% of its filled states, over all its element's atoms, and its marks are the means around their 10% and 90% points. Its count includes its share of the bonds, so a formally empty shell has one too.", "What a shell has below the lowest energy that is counted, as in the 2s bands of N, O and F, is left out, so its count can be short.", "Energies are from the valence-band top, and states are counted down to −12 eV. A shell may have gaps between its marks, so its centre is a mean and needn't be a level. Weight in a distant band can pull a mark far out, and the centre too.", "The U lowers the filled states of the shell that it acts on and raises the empty ones, so these figures depend on its size.", "The shares of the highest filled and the lowest empty state are means over any states that are degenerate with them. Those within 0.3 eV can differ, since a flatter band nearby can outweigh that state.", "The rest of the states lies in shells that aren't named, such as most elements' outer s, or in no orbital, as between the atoms. Most metals' empty p shells aren't projected on, so their neighbours' counts and shares take in part of that weight.", "The empty d shell of Sr is projected on for the shares, and not for the counts.", "The d shell of Sr is wide enough to take in part of the neighbours' states, so its weight in the filled states can be too high.", "The remaining notes are on the crystal's structure and ground state.", "In our tests on oxides, the gap in r²SCAN with a U missed measured ones by 0.5 eV on average, and was about as often too wide as too narrow.", "r²SCAN+U can choose the wrong magnetic order, or give one to a crystal that really has none.", "With a U, an order of the d orbitals can distort a crystal far more than it really does."], "caution": "The crystal's structure or ground state is in some doubt; see the notes after the results.", "structure": {"cell": {"a": 8.659, "b": 11.728, "c": 11.761, "alpha": 116.95, "beta": 94.27, "gamma": 94.37}, "sites": [["Sr", "1a", 0, 0, 0], ["Sr", "2i", 0.0052, 0.1838, 0.8154], ["Sr", "2i", 0.1395, 0.71, 0.7109], ["Sr", "2i", 0.1421, 0.5345, 0.8935], ["Sr", "2i", 0.1443, 0.8951, 0.5345], ["Sr", "2i", 0.2816, 0.4321, 0.4316], ["Sr", "2i", 0.2893, 0.2495, 0.6085], ["Sr", "2i", 0.2897, 0.6086, 0.2518], ["Sr", "2i", 0.4249, 0.3265, 0.9632], ["Sr", "2i", 0.4333, 0.1452, 0.1438], ["Sr", "2i", 0.4332, 0.9652, 0.3285], ["Co", "2i", 0.0028, 0.4074, 0.595], ["Co", "2i", 0.1392, 0.3137, 0.1089], ["Co", "2i", 0.1417, 0.1076, 0.3114], ["Co", "2i", 0.285, 0.8241, 0.0374], ["Co", "2i", 0.2867, 0.0319, 0.8289], ["Co", "2i", 0.4291, 0.5439, 0.748], ["Co", "2i", 0.4307, 0.7447, 0.5434], ["O", "1g", 0, 0.5, 0.5], ["O", "2i", 0.0002, 0.3117, 0.6856], ["O", "2i", 0.0759, 0.7752, 0.9493], ["O", "2i", 0.0781, 0.4361, 0.2597], ["O", "2i", 0.0786, 0.2565, 0.4304], ["O", "2i", 0.0844, 0.9491, 0.7806], ["O", "2i", 0.1426, 0.0094, 0.4042], ["O", "2i", 0.1457, 0.4105, 0.0132], ["O", "2i", 0.2144, 0.9964, 0.1602], ["O", "2i", 0.2151, 0.165, 0.9966], ["O", "2i", 0.2273, 0.4889, 0.6644], ["O", "2i", 0.2298, 0.6665, 0.4895], ["O", "2i", 0.2821, 0.1306, 0.7354], ["O", "2i", 0.2868, 0.7435, 0.1373], ["O", "2i", 0.354, 0.7076, 0.8791], ["O", "2i", 0.3568, 0.8711, 0.6936], ["O", "2i", 0.3706, 0.3739, 0.2095], ["O", "2i", 0.3724, 0.2052, 0.3727], ["O", "2i", 0.4307, 0.841, 0.4465], ["O", "2i", 0.4315, 0.4483, 0.8434], ["O", "2i", 0.4903, 0.0792, 0.9117], ["O", "2i", 0.4997, 0.5938, 0.4189]], "relaxed_in": "r²SCAN+U (U = 2.3 eV on Co)", "starting_structure": "a calculated one from the Materials Project"}, "values": {"filled_shells": {"Co 3d": {"electrons_per_atom": 6.8, "centre_eV": -4.72, "lower_mark_eV": -6.7, "upper_mark_eV": -1.2}, "O 2p": {"electrons_per_atom": 5.2, "centre_eV": -2.36, "lower_mark_eV": -5.0, "upper_mark_eV": -0.8}}, "shares_within_0.3_eV_of_the_valence_band_top_percent": {"O 2p": 66, "Co 3d": 28, "Sr 4d": 2, "the rest": 4}, "shares_within_0.3_eV_of_the_conduction_band_bottom_percent": {"O 2p": 57, "Co 3d": 36, "Sr 4d": 2, "the rest": 6}, "shares_of_the_highest_filled_state_percent": {"O 2p": 66, "Co 3d": 29, "Sr 4d": 1, "the rest": 4}, "shares_of_the_lowest_empty_state_percent": {"O 2p": 53, "Co 3d": 38, "Sr 4d": 2, "the rest": 7}}, "ground_state": {"method": "r²SCAN+U", "program": "our DFT code", "energy_above_hull_meV_per_atom": 11, "magnetic_order": "antiferromagnetic", "kind_of_order_is_decided_in_this_method": false}, "notes_on_the_results": {"notes": ["The remaining notes are on the crystal's structure and ground state.", "The crystal's relaxation began in space group C2/m with 78 atoms in the primitive cell, and didn't keep that symmetry.", "The electrons with a U may settle in several states, and this is the lowest that a search found in this cell."]}, "run_times": {"this_property": ["Our DFT code, r²SCAN+U single point with density of states, 2 runs (78 atoms, 36 k-points, 252-point k-mesh for the density of states, spin-polarised): 74 min to 2.1 h each on 16 vCPUs.", "Of these, the runs added for the analysis of the shells (methods run: r²SCAN+U) used 20 vCPU-hours.", "Of these, the runs added for the analysis of the band edges (methods run: r²SCAN+U) used 33 vCPU-hours.", "A calculation may also rest on runs that weren't added for it."]}}